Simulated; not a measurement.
{"formula": "Li2MgPb", "space_group": "Fm-3m", "property": "Seebeck coefficient against doping and temperature", "of": {"carriers": "holes"}, "method": {"name": "Boltzmann equation at a constant relaxation time, on HSE06's bands with spin–orbit coupling, as our own script fitted them to its levels and r²SCAN's", "program": "The DFT code and BoltzTraP2 26.3.1", "known_error": "In our tests on five undoped semimetals at 300 K, it had the wrong sign in two, and missed the measured coefficients by 8 to 79 μV/K, while it gave another, Fe₂VAl, a false gap of about 1 eV. In later tests with the DFT code on ScAs and WSi₂, whose bands overlap by over 1 eV, it had the right signs, and missed their small coefficients by up to 7 μV/K. Our only test on a doped crystal whose bands overlap by over 0.1 eV in r²SCAN was Cu₃SbSe₄, which is really a semiconductor, and there it missed measured coefficients by up to 370 μV/K."}, "notes": ["Each mass is that of one parabolic band with as many holes and the same conductivity or Seebeck coefficient. Those are of the holes alone, and count the undoped crystal's own among them.", "While one sign of carrier conducts, the coefficient depends on how the relaxation time changes with energy, and not on its length. The second set of values has scattering in proportion to the density of states, which in doped crystals missed measurements by more, nearly always falling short, and sometimes had the wrong sign. Among undoped semimetals it had the measured sign in CoSi, NbP, NbAs, TaAs and ScAs, but on r²SCAN's bands not in Fe₂VAl.", "Doping only moves the Fermi level in the static crystal's bands, which is crude at 10²¹ per cm³. Phonon drag and polarons are left out, and whether the crystal can be so doped or so heated isn't calculated.", "The remaining notes are on the crystal's structure and ground state.", "A real form can lie above another if it is made at high pressure or temperature. DFT can also misrank two forms, as r²SCAN puts rutile above anatase, and hcp Co above bcc."], "caution": "Some of these results are doubtful; see the notes after them.", "values": {"net_doping_per_cm3": [1e+18, 1e+19, 1e+20, 1e+21], "seebeck_coefficient_microvolt_per_K": {"300 K": [2, 2, 2, 2], "600 K": [3, 3, 3, 3], "900 K": [4, 4, 4, 4]}, "seebeck_coefficient_with_scattering_by_density_of_states_microvolt_per_K": {"300 K": [0, 0, 1, 1], "600 K": [-2, -2, -2, 0], "900 K": [-5, -5, -5, -3]}, "conductivity_over_relaxation_time_1e18_per_ohm_m_s": {"300 K": [490, 490, 490, 500], "600 K": [490, 490, 490, 500], "900 K": [490, 490, 490, 500]}, "undoped_seebeck_coefficient_microvolt_per_K": {"300 K": 2, "600 K": 3, "900 K": 4}, "undoped_seebeck_coefficient_with_scattering_by_density_of_states_microvolt_per_K": {"300 K": 0, "600 K": -2, "900 K": -5}, "undoped_conductivity_over_relaxation_time_1e18_per_ohm_m_s": {"300 K": 490, "600 K": 490, "900 K": 490}, "undoped_carriers_of_each_sign_per_cm3": {"300 K": 2.8e+21, "600 K": 2.8e+21, "900 K": 2.9e+21}, "fermi_level_below_the_valence_band_top_eV": {"300 K": [1.04, 1.04, 1.05, 1.13], "600 K": [1.04, 1.04, 1.05, 1.13], "900 K": [1.04, 1.04, 1.05, 1.13]}, "conductivity_mass_in_electron_masses": {"300 K": [0.4, 0.4, 0.4, 0.41], "600 K": [0.4, 0.4, 0.4, 0.42], "900 K": [0.41, 0.41, 0.41, 0.42]}, "seebeck_mass_in_electron_masses": {"300 K": [1.0, 1.0, 1.0, 0.9], "600 K": [0.97, 0.97, 0.96, 0.89], "900 K": [0.92, 0.92, 0.92, 0.88]}, "highest_power_factor_over_relaxation_time_1e10_W_per_m_K2_s": {"300 K": 0.21, "600 K": 0.47, "900 K": 0.73}, "doping_at_that_power_factor_per_cm3": {"300 K": 2e+20, "600 K": 2e+20, "900 K": 8e+20}, "seebeck_coefficient_at_that_power_factor_microvolt_per_K": {"300 K": 2, "600 K": 3, "900 K": 4}, "overlap_of_these_bands_eV": 2.72}, "structure": {"cell": {"a": 6.766}, "sites": [["Li", "8c", 0.25, 0.25, 0.25], ["Mg", "4a", 0, 0, 0], ["Pb", "4b", 0.5, 0.5, 0.5]], "relaxed_in": "r²SCAN", "starting_structure": "a measured one from the Crystallography Open Database"}, "ground_state": {"method": "r²SCAN", "program": "dft", "energy_above_hull_meV_per_atom": 34, "magnetic_order": "none"}, "notes_on_the_results": {"notes": ["The bands are r²SCAN's, corrected by a fit to HSE06's own levels at 58 k-points. Near the edges the fit misses a point that is left out of it by about 1 meV, on average.", "The bands have an overlap of 2.72 eV, against an overlap of 2.46 eV in r²SCAN with spin–orbit coupling. A narrow gap or an overlap can change much with the method, and these results with it.", "Within 0.3 eV of their top, the valence bands have maxima at Γ (one valley).", "BoltzTraP2 interpolated the bands from 636 k-points that symmetry leaves distinct, and misses further points in and around the overlap by about 1 meV.", "If the real crystal has a gap, even HSE06 may leave it too narrow or closed, since the structure was relaxed without one, which can move the bonds that set it.", "The undoped crystal's own electrons and holes change the coefficient by 10 μV/K or more up to 10²¹ per cm³ at 300 K, up to 10²¹ at 600 K and up to 10²¹ at 900 K, and the second set's often at heavier doping and lower temperature too. Those values hang on the overlap, and on giving electrons and holes the same relaxation time.", "The undoped values hang on the overlap, and the coefficient above all on the assumption that electrons and holes have the same relaxation time. At 600 and 900 K the two sets disagree even in its sign, so the bands alone don't settle it.", "The highest power factor is sought among the dopings of 10¹⁷ to 10²¹ per cm³ that give the coefficient the carriers' own sign, and leave the Fermi level within 0.5 eV of the overlap. At 300, 600 and 900 K its coefficient is under 100 μV/K in size, so the carriers' own conduction of heat would leave a poor thermoelectric.", "The remaining notes are on the crystal's structure and ground state.", "The crystal lies 34 meV per atom above another structure of this formula, one built by analogy with a form of Li₂MgSi, in space group P-43m."]}, "run_times": {"this_property": ["r²SCAN+SOC single point with band energies, 5 runs (4 atoms, 9×9×9 k-mesh): from 7 s (bands at 6 k-points) to 22 s (bands at 44 k-points) on 4 vCPUs (Intel Xeon), summing to 61 s.", "r²SCAN+SOC single point with band energies, 3 runs (4 atoms, 9×9×9 k-mesh): from 7 s (bands at 152 k-points) to 12 s (bands at 252 k-points) on 16 vCPUs (Intel Xeon), summing to 27 s.", "Gaussian-process model of a hybrid's correction to the bands, 3 runs: 2 to 3 s each on 4 vCPUs (AMD EPYC), summing to 7 s.", "HSE06+SOC single point with band energies, 2 runs (4 atoms, 5×5×5 k-mesh, light settings): 15 s (bands at 20 k-points) and 48 s (bands at 28 k-points) on 16 vCPUs.", "BoltzTraP2, band interpolation and Boltzmann transport (4 atoms, 6 bands, 636 irreducible k-points): 34 s on 4 vCPUs (AMD EPYC).", "BoltzTraP2, band interpolation and search for valleys (4 atoms, 6 bands, 636 irreducible k-points): 30 s on 4 vCPUs (AMD EPYC).", "Together these used 33 vCPU-minutes."]}}